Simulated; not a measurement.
{"formula": "NaPdUS3", "space_group": "Cmcm", "property": "Bader charges", "method": {"name": "r²SCAN, with Bader's analysis of the density", "program": "our DFT code", "known_error": "In our tests on over 100 crystals, our DFT code's and VASP's mean charges of an element differed by 0.01 e in the median, and by about 0.3 e at most, in perchlorates, where our DFT code's match a calculation with all the electrons."}, "notes": ["A Bader charge is not an oxidation state: in a salt it's usually smaller, and in an alloy it also counts how the atoms share the space.", "Our own script averages the atoms' charges, and gives any maximum of the density on a bond between two like atoms of a non-metal or metalloid to those atoms.", "The values leave out spin–orbit coupling.", "The remaining notes are on the crystal's structure and ground state.", "A partly filled 5f shell has several states in r²SCAN, and a calculation can end in one that is up to 0.1 eV per atom above the lowest, with another gap and another ranking of the magnetic orders.", "The ground state's moments on uranium are the spins alone, without the orbital moments that spin–orbit coupling brings. The real moments on uranium, and their order, may be quite different, or they may vanish.", "r²SCAN puts the filled 5f levels of uranium too high and the empty ones too low, so the real gap may be much wider than r²SCAN's.", "With spin–orbit coupling a gap in r²SCAN is usually too narrow, so it needn't be nearer the real one than the gap without.", "r²SCAN can choose the wrong magnetic order, or give one to a crystal that really has none."], "values": {"mean_charges_e": {"Na": 0.89, "Pd": -0.02, "U": 2.08, "S": -0.98}, "mean_basin_volumes_Å3": {"Na": 10.3, "Pd": 19.6, "U": 18.5, "S": 27.1}}, "structure": {"cell": {"a": 3.98, "b": 12.708, "c": 10.253}, "sites": [["Na", "4c", 0, 0.259, 0.25], ["Pd", "4c", 0, 0.5483, 0.25], ["U", "4a", 0, 0, 0], ["S", "4c", 0, 0.9323, 0.25], ["S", "8f", 0, 0.3643, 0.5457]], "relaxed_in": "r²SCAN", "starting_structure": "a calculated one from the Open Quantum Materials Database"}, "ground_state": {"method": "r²SCAN", "program": "our DFT code", "energy_above_hull_meV_per_atom": 56, "magnetic_order": "antiferromagnetic"}, "run_times": {"this_property": ["Our DFT code, r²SCAN single point with Bader charges (24 atoms, 96 k-points, spin-polarised): 2.0 min on 16 vCPUs (Intel Xeon)."]}}